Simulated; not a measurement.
{"formula": "Ba2CaWN4", "space_group": "Fddd", "property": "large polarons", "method": {"name": "r²SCAN, by Fröhlich's model and Feynman's solution of it, from the band masses, the Born charges and the vibrations at Γ", "program": "dft", "known_error": "In our tests on six simple semiconductors and halides, the electrons' coupling lay within 20% of the value that follows from measurements in five (listed by Devreese, arXiv:cond-mat/0004497) and was half of it in CuCl (whose measured phonon we took from memory), and holes, edges of d or f bands and compounds of Pb, Bi or Po weren't tested."}, "notes": ["Spin–orbit coupling is left out. Where an edge is made of the levels of W, other than s levels, it can change that carrier's mass severalfold, and the other values change with the mass.", "Masses are in electron masses, at the polar phonons' energy from each band edge, and α is the Fröhlich coupling. The model leaves out short-range forces, which can trap a carrier whatever its α.", "Here k is in the reciprocal vectors of the cell that is given.", "The remaining notes are on the crystal's structure and ground state.", "A real form can lie above another if it is made at high pressure or temperature. DFT can also misrank two forms, as r²SCAN puts rutile above anatase, and hcp Co above bcc.", "The gap in r²SCAN is typically 20 to 30% too narrow, by our tests."], "structure": {"origin_choice": 2, "cell": {"a": 10.842, "b": 11.998, "c": 17.967}, "sites": [["Ba", "16e", 0.3049, 0.125, 0.125], ["Ba", "16g", 0.125, 0.125, 0.5133], ["Ca", "16g", 0.125, 0.125, 0.2859], ["W", "16f", 0.125, 0.3825, 0.125], ["N", "32h", 0.0147, 0.0261, 0.3828], ["N", "32h", 0.1163, 0.2919, 0.2093]], "relaxed_in": "r²SCAN", "starting_structure": "a measured one from the Crystallography Open Database"}, "values": {"electron_frohlich_coupling": null, "electron_polaron_binding_meV": null, "electron_polaron_mass_m_e": null, "hole_frohlich_coupling": 3.21, "hole_polaron_binding_meV": 119, "hole_polaron_mass_m_e": 3.0, "mean_longitudinal_polar_phonon_meV": 36}, "ground_state": {"method": "r²SCAN", "program": "dft", "energy_above_hull_meV_per_atom": 12, "magnetic_order": "none"}, "notes_on_the_results": {"notes": ["ε∞ is 5.60 and ε₀ is 23.8, and 1/ε∞ − 1/ε₀, as a mean over directions, is 0.135. The longitudinal polar modes that screen most lie between 18 and 102 meV. One mean stands for them only roughly.", "Electrons, at a point near k = (0.8, 0, 0): the conductivity mass is 1.1, and α uses ⟨√m⟩² = 1.1. Summed over the polar modes, α is 2.95, and with a mean phonon of 35 meV the length √(ħ/2mω) is 10.0 Å. The polaron is bound by 109 meV, and its mass is 2.1. None of these numbers for the electrons counts as a value, since in r²SCAN another valley at Γ, or a flat stretch of the band, lies within 0.05 eV of their edge, and the model leaves that out.", "Holes, at a point near k = (0.8, 0, 0): the conductivity mass is 1.5, and α uses ⟨√m⟩² = 1.3. Summed over the polar modes, α is 3.21, and with a mean phonon of 36 meV the length √(ħ/2mω) is 9.2 Å. The polaron is bound by 119 meV, and its mass is 3.0.", "Each band within 0.12 eV of an edge is calculated out to 0.4 Å⁻¹ from it, and interpolated smoothly between the calculated directions. The conductivity mass is from the carriers' mean squared speed in those bands, by Boltzmann's weights. Their kT is set to two fifths of the phonons' energy, so that a parabolic band's current would be carried at that energy.", "For the coupling and the range of masses, a band is taken as a parabola in each direction, which understates α and the polaron's mass where it flattens further out. Where it doesn't reach the phonons' energy, the parabola is fitted where it comes nearest to that, and is rough. In the coupling, a split-off band counts by its Boltzmann factor at 300 K, or is left out if it's over 0.04 eV away and flat in some direction. A polaron's mass is the conductivity mass times the factor that Feynman's whole solution gives for the ellipsoid that best fits its band.", "The remaining notes are on the crystal's structure and ground state.", "The crystal lies 12 meV per atom above another structure of this formula, one built by analogy with a form of Ba₂CaMoN₄, in space group Pbca."]}, "run_times": {"this_property": ["r²SCAN DFPT Γ-point phonons, permittivity and Born charges with their ground state (32 atoms, 32 k-points, further k-points of its own for the field's response): 2.7 min on 16 vCPUs (AMD EPYC).", "r²SCAN DFPT Γ-point phonons with their ground state (32 atoms, 96 k-points): 4.8 min on 16 vCPUs (AMD EPYC).", "r²SCAN single point with band energies (32 atoms, 3×3×3 k-mesh, bands at 98 k-points): 42 s on 16 vCPUs (AMD EPYC).", "r²SCAN single point with band energies, 2 runs (32 atoms, 3×3×3 k-mesh, bands at 4 k-points): 24 to 25 s each on 4 vCPUs (AMD EPYC).", "Together these used 2.2 vCPU-hours."]}}